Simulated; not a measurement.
{"formula": "ZrMoN2", "space_group": "Pnma", "property": "surface energy and work function", "of": {"face": "(1 0 0)", "termination": "Zr, with N at 0.75 Å, N at 1.39 Å and Mo at 1.88 Å beneath it as cut"}, "method": {"name": "r²SCAN on a slab", "program": "dft", "known_error": "In our r²SCAN tests, work functions were 0.2 eV too low on average and up to 0.7 (37 faces of 16 crystals), and five elements' mean surface energies within 21% of measurement; compounds' are untested."}, "notes": ["The surface stress is rough: in our test on one face of a metal, it went from 0.8 to 1.9 N/m with the mesh and the thickness.", "The cut isn't flat, but goes round some atoms.", "The cut breaks 37.6 Zr–Mo (3.07 to 3.30 Å), 25.1 Zr–N (2.27 to 2.34 Å), 18.8 Zr–Zr (3.44 to 3.66 Å) and 6.3 Mo–N (2.18 Å) bonds per nm², for the two new faces together.", "The slab is bare and stoichiometric. A learned potential (PET-OMat) chose its cut and starting positions, from which r²SCAN relaxed it. A reconstruction may have been missed, and no other thickness was tried."], "values": {"surface_energy_J_per_m2": 2.39, "work_function_eV": 3.59, "tensile_surface_stress_averaged_over_directions_N_per_m": 1.3, "outer_atoms_move_out_from_slab_middle_A": {"Zr": -0.37}}, "structure": {"cell": {"a": 5.521, "b": 3.051, "c": 10.464}, "sites": [["Zr", "4c", 0.088, 0.25, 0.1522], ["Mo", "4c", 0.4293, 0.25, 0.9072], ["N", "4c", 0.1602, 0.25, 0.7548], ["N", "4c", 0.277, 0.25, 0.5]], "relaxed_in": "r²SCAN", "starting_structure": "a calculated one from the Alexandria database", "slab": {"atoms": 32, "thickness_A": 11.0, "surface_cell": {"a": 3.05, "b": 10.46, "gamma": 90.0}}}, "ground_state": {"method": "r²SCAN", "program": "dft", "energy_above_hull_meV_per_atom": 0, "magnetic_order": "none"}, "run_times": {"this_property": ["The learned potential PET-OMat, first guess at the structure, which DFT may not use (16 atoms): 9 s on 4 vCPUs (Intel Xeon).", "The learned potential PET-OMat, screening and relaxations of candidate slabs, 4 runs (at most 112 atoms): from 54 s (1 face) to 3.9 min (14 faces) on 16 vCPUs, summing to 8.1 min.", "r²SCAN relaxation in a fixed cell, 3 runs (cell with vacuum): from 23 s (16 atoms, 84 k-points, 6 steps) to 84 s (48 atoms, 48 k-points, 8 steps) on 16 vCPUs (AMD EPYC), summing to 2.7 min.", "r²SCAN single point, 5 runs: from 21 s (16 atoms, 180 k-points, cell with vacuum) to 67 s (48 atoms, 90 k-points, cell with vacuum) on 16 vCPUs (AMD EPYC), summing to 2.9 min.", "r²SCAN single point (16 atoms, 1,260 k-points): 2.2 min on 4 vCPUs (Intel Xeon Platinum 8259CL).", "Together these used 3.8 vCPU-hours.", "These runs were for 3 cuts of its faces together."]}}